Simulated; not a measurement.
{"formula": "TiPd6Au2", "space_group": "Fmmm", "property": "relaxed structure and formation energy", "method": {"name": "r²SCAN", "program": "dft", "known_error": "On alloys and other crystals with few anions or none in our tests, it missed measured formation enthalpies by 0.05 eV per atom and volumes by 1.5% on average. Its competing phases and elements may have used any of our builds. Put on one zero, their energies agreed within 0.13 meV per atom in nine of ten, but about one magnetic run in fifty ended in another state."}, "notes": ["A learned potential took the relaxation's first steps, and DFT finished it. No distortion of lower symmetry was looked for, except any that an order of spins or orbitals brings, so the crystal may be unstable against one.", "The values with spin–orbit coupling rest on a further run, with no atom moved. All the others leave it out.", "The hull is built from a list of measured and predicted phases of these elements, in the same method. Most of those were relaxed by a learned potential and then loosely by DFT, which in a few left the potential's cell as it was.", "In our tests the cohesive energies of 22 transition metals missed by 0.4 eV per atom on average, and a compound carries its elements' errors in proportion.", "The states at the Fermi level are averaged over about 0.1 eV.", "A label such as Pd1 counts that element's sites, in the structure's order.", "The formation energy is relative to ω-Ti (lower in r²SCAN than its usual form), fcc Pd (ferromagnetic in r²SCAN, unlike the real metal; the moments lower that metal by about 10 meV per Pd atom) and fcc Au."], "structure": {"cell": {"a": 4.034, "b": 11.489, "c": 11.972}, "sites": [["Ti", "4a", 0, 0, 0], ["Pd", "8h", 0, 0.3376, 0], ["Pd", "16m", 0, 0.1661, 0.1615], ["Au", "8i", 0, 0, 0.3345]], "relaxed_in": "r²SCAN", "before_relaxation": {"source": "a calculated one from the Alexandria database", "space_group": "Fmmm", "cell": {"a": 4.061, "b": 11.652, "c": 12.059}, "sites": [["Ti", "4a", 0, 0, 0], ["Pd", "8h", 0, 0.3374, 0], ["Pd", "16m", 0, 0.1662, 0.1618], ["Au", "8i", 0, 0, 0.3349]]}}, "values": {"formation_energy_eV_per_atom": -0.359, "energy_above_hull_meV_per_atom": 11, "cohesive_energy_eV_per_atom": 4.37, "band_gap_eV": 0.0, "states_at_fermi_level_per_eV_per_atom": 0.43, "unenhanced_sommerfeld_coefficient_mJ_per_K2_per_mol_of_atoms": 1.02, "density_g_per_cm3": 12.93, "volume_Å3_per_atom": 15.41, "magnetic_order": "none", "formation_energy_with_spin_orbit_eV_per_atom": -0.366, "band_gap_with_spin_orbit_eV": 0.0, "states_at_fermi_level_with_spin_orbit_per_eV_per_atom": 0.44, "dimensions_of_bonding": 3, "is_polar": false, "nearest_neighbours_Å": {"Pd–Au": 2.72, "Ti–Pd": 2.72}, "neighbours": {"Ti": "8 Pd (4 at 2.72 and 4 at 2.75 Å) and 4 Au at 2.83 Å [cuboctahedron]", "Pd1": "2 Au at 2.72 Å, 2 Ti at 2.75 Å and 8 Pd (2 at 2.76, 4 at 2.79 and 2 at 2.85 Å) [cuboctahedron]", "Pd2": "1 Ti at 2.72 Å, 8 Pd at 2.76 to 2.93 Å and 3 Au (2 at 2.78 and 1 at 2.82 Å) [cuboctahedron]", "Au": "8 Pd (2 at 2.72, 4 at 2.78 and 2 at 2.82 Å), 2 Ti at 2.83 Å and 2 Au at 2.86 Å [cuboctahedron]"}, "lowest_mixture_of_other_formulas": [{"formula": "Ti2Pd9Au", "space_group": "P4/mmm", "share_of_atoms": 0.667, "formation_energy_eV_per_atom": -0.499, "structure_is_from": "Alexandria"}, {"formula": "PdAu", "space_group": "I4_1/amd", "share_of_atoms": 0.333, "formation_energy_eV_per_atom": -0.111, "structure_is_from": "our own calculations"}], "energy_above_that_mixture_meV_per_atom": 11}, "notes_on_the_results": {"notes": ["Another structure of this formula, one built by analogy with a form of ZrPd₆Au₂, in space group P4_2/mnm, lies 11 meV per atom below the crystal. That structure has a formation energy of −0.370 eV per atom and 15.4 Å³ per atom, and is listed with 18 atoms in its primitive cell. On its own mesh of k-points, that structure's gap is zero in r²SCAN.", "No lower state came from starting with parallel or opposed spins."]}, "run_times": {"relaxation_and_ground_state": ["The learned potential PET-MAD, first guess at the structure, which DFT may not use (9 atoms): 15 s on 4 vCPUs (AMD EPYC).", "r²SCAN single point, 10 runs (9 atoms): from 11 s (225 k-points, light settings) to 28 s (648 k-points) on 4 vCPUs (Intel Xeon), summing to 2.8 min.", "r²SCAN single point, 4 runs (18 atoms, spin-polarised, light settings): from 9 s (160 k-points) to 62 s (180 k-points) on 16 vCPUs, summing to 1.7 min.", "r²SCAN relaxation (9 atoms, 324 k-points, 5 steps): 15 s on 16 vCPUs (Intel Xeon).", "r²SCAN single point with band energies (9 atoms, 375 k-points, bands at 259 k-points): 13 s on 16 vCPUs (Intel Xeon).", "r²SCAN single point with density of states (9 atoms, 192 k-points, 1,536-point k-mesh for the density of states): 20 s on 16 vCPUs (Intel Xeon).", "r²SCAN+SOC single point with density of states (9 atoms, 192 k-points, 1,536-point k-mesh for the density of states): 23 s on 16 vCPUs (AMD EPYC).", "Together these used 58 vCPU-minutes."]}}